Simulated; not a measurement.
{"formula": "Mg3IrCu", "space_group": "Cmcm", "property": "Mössbauer parameters", "of": {"nucleus": "193Ir"}, "method": {"name": "r²SCAN", "program": "dft", "known_error": "These runs use's own PAW data, which differ from the ground state's."}, "notes": ["Spin–orbit coupling is left out, which can move the gradients at and beside Ir. In our tests it moved some heavy elements' by next to nothing, and Bi's in Bi₂Se₃ by over half."], "structure": {"cell": {"a": 4.461, "b": 16.319, "c": 4.457}, "sites": [["Mg", "4c", 0, 0.0653, 0.25], ["Mg", "4c", 0, 0.2492, 0.25], ["Mg", "4c", 0, 0.4309, 0.25], ["Ir", "4c", 0, 0.8453, 0.25], ["Cu", "4c", 0, 0.6613, 0.25]], "relaxed_in": "r²SCAN", "starting_structure": "a calculated one from the Alexandria database"}, "values": {"sites": {"Ir": {"isomer_shift_mm_per_s": 0.65, "quadrupole_splitting_mm_per_s": -0.95, "Vzz_1e21_V_per_m2": -6.13, "asymmetry": 0.07, "Vzz_axis": "along b"}}}, "ground_state": {"method": "r²SCAN", "program": "dft", "energy_above_hull_meV_per_atom": 66, "magnetic_order": "none"}, "notes_on_the_results": {"notes": ["The parameters are for atoms at rest. Velocities are for the γ ray of 73 keV. The splitting has the sign of eQVzz, for the ground level's tabulated quadrupole moment Q of +751 mb (Stone, IAEA, INDC(NDS)-0833, 2021).", "At Ir, a coarser mesh of k-points changes the quadrupole splitting by 0.06 mm/s.", "By Löwdin's projections in the DFT code, Ir's d orbitals hold 8.79 electrons, and dxy + dx²−y² − (dxz + dyz)/2 − dz² is −0.03, with z along the axis of Vzz. These counts move charge from anions to cations, so they compare only between sites with like neighbours, and to about 0.03 electron. A positive imbalance makes Vzz more positive, but uneven p orbitals, which aren't counted, often outweigh it.", "The isomer shift is against Ir metal, from the density at the nucleus by a straight line that is fitted to the measured shifts of 7 sites. So few sites make the known error itself unsure, and five of them are complex ions, which we calculated in salts of our own choice."]}, "run_times": {"this_property": ["r²SCAN single point with electric field gradients (10 atoms, 2,376 k-points): 3.2 min on 4 vCPUs (Intel Xeon).", "r²SCAN single point with electric field gradients on a coarser k-mesh as a check (10 atoms, 1,188 k-points): 73 s on 4 vCPUs (Intel Xeon).", "r²SCAN single point (10 atoms, 540 k-points): 53 s on 4 vCPUs (AMD EPYC).", "Together these used 21 vCPU-minutes."]}}